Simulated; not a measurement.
{"step": "RuO2* → RuO* + O*", "covered_by": "O*, 22 in the cell, or 20.5 a nm²", "face": "RuAl(100)", "about": "Part of a network of reactions for the thermal atomic layer deposition of RuAl on itself. The slab was cut from the crystal at rev-vdW-DF2's lattice (a = 2.993 Å), and is 8.8 Å thick, with its lowest 57% of atoms held and Al outermost. In rev-vdW-DF2 it had the lowest surface energy of 8 endings of 5 low-index faces that aren't polar, each in its smallest cell, at chemical potentials midway between those of the film's equilibria with its two neighbouring solids. In rev-vdW-DF2's tests of this slab with Cl, CO and an adatom, a finer k-mesh than the energies' moved an energy of adsorption by up to 0.02 eV (0.9%), a wider cell (where the site was the same) by 0.02 eV (0.9%), and more held layers by 0.02 eV (1.2%), where the percentages are of those energies' mean size.", "method": "Plane-wave PAW DFT in our DFT code. rev-vdW-DF2 made the structures and vibrations, from starts that learned potentials proposed, and r²SCAN+rVV10, optB88-vdW and RPBE are single points on those structures. optB88-vdW is close kin to rev-vdW-DF2, so their agreement shows little. RPBE has no dispersion, so it binds large fragments too weakly, to the slab and to each other. A star marks what is adsorbed. Energies are electronic, with no zero-point energy unless they say so. PET-MAD ran with D3 dispersion. The slab is Al48Ru36, with its lowest 48 atoms held, in a cell of 1.07 nm² by 25 Å, with a dipole correction. Its k-mesh is 2×2 shifted for structures and 3×3 for energies, which are extrapolated from a Gaussian smearing of 0.2 eV. Each energy had a search for lower electronic states. rev-vdW-DF2's also tested for a magnet, and the other methods have spin only where it found one. In a bond or a structure the slab's atoms are marked (s) and the layer's (l), and z is from the slab's highest atom under the layer alone. Atoms count as bonded within 1.22 times the sum of their covalent radii plus 0.1 Å, and hollows of different stacking aren't told apart. Wavenumbers are with the slab held still, so by the reduced mass the stretch of a bond to one of its atoms is too low, by up to about half where that atom is much the lighter. The layer is held still too, so the stretch of a heavy atom's bond to one of its light atoms can be several times too low. The layer's copies are spectators, and whatever the equation names is added to them. Every structure has that same count, which stay whole on the slab but are arranged anew, and its energy is taken against the layer alone, as its own search arranged it, which needn't be the lowest way. What is added can squeeze the spectators into the rest of a small cell, which can cost more than on a wide face at this coverage. Only a metal atom that is added, bare or in a complex, may bond to spectators, and not if one of its ligands is their like. Any other bond to one counts as another species, and so as another step. Whether such a layer would form, or last at a process's temperature, isn't tested here. Each reactant and product is at its lowest found, in a cell of its own with the whole layer.", "the_layer_alone_in_rev-vdW-DF2": {"copies_by_their_bonds": {"O to 2 Al and 2 Ru": 10, "O to 2 Al": 8, "O to 3 Al": 3, "O to 3 Al and 1 Ru": 1}, "copies_under_a_slab_atom": 10, "it_rebuilds_the_face": "It moves atoms of the slab by up to about 1.5 Å."}, "search": "The learned potential PET-MAD began 36 scans and 80 guesses with the bonds half made, tried tops in 64 further arrangements of the spectators, and refined the lowest. DFT tried 1 of its lowest paths, and a lower one may exist. Moves between sites, of the spectators too, are taken to be faster than the step.", "known_errors": ["Against 15 barriers of small molecules on Ru, Rh, Ir and NiAl, derived from measurements (three are those of functionals that match molecular beams, one of them RPBE), the mean absolute error was 0.41 eV (46% of the mean size) in rev-vdW-DF2, 0.50 (55%) in r²SCAN+rVV10, 0.35 (39%) in optB88-vdW and 0.16 (18%) in RPBE. On average rev-vdW-DF2 put the 7 from the gas 0.56 eV (77%) too low, the 5 splittings on the surface 0.29 eV (31%) too low and the 3 recombinations 0.28 eV (22%) too high. In rev-vdW-DF2, 29 differences between them of over 0.2 eV (0.87 on average) were 58% off, and 86% had the right sign. So rev-vdW-DF2 missed our pass mark (0.2 eV and 25%, with differences under 50% off and 85% right in sign). RPBE met it. Trends between faces are barely tested. No measured case had a halogen, a precursor or a large ligand, or was on Mo or a silicide.", "In all 26 whole reactions that were checked against tabulated enthalpies (of metal halides, carbonyls and RuO₄), all four methods put the way from the gaseous precursor to the film too far uphill, by a mean 1.6 to 1.9 eV a molecule (47% to 57% of the mean size). Their spread doesn't show this error, and how it's shared among the steps is unknown.", "That check is of clean faces. Among spectators only two values were checked, water's binding among O on Ru and CO's barrier to burning among O on Rh (with 0.44 of a layer, against the measured 0.5), and the mean absolute error was 0.18 eV (20% of the mean size) in rev-vdW-DF2, 0.33 (37%) in r²SCAN+rVV10, 0.18 (21%) in optB88-vdW and 0.27 (30%) in RPBE. These are too few for a pass.", "A lower arrangement may exist. A fragment that is no step's reactant has seldom had such a start.", "Of 161 random states and tops on covered faces, a search twice as long from another seed found one lower by over 0.1 eV for 29 (18%), by 1.12 eV at most, and only a higher one for 25. It found one for 1 of the 2 that had none.", "In 14 random cases with no spin in the narrower cells, VASP's r²SCAN+rVV10 gave the saddles' heights over their two ends within 0.008 eV of this program's on average (1.0% of their mean size), and 0.04 eV at worst."], "outcome": "On the lowest proposed path DFT found no saddle, and its products relaxed straight back to the reactants. The path may rise further, so the barrier is a lower bound for it. The top is no stationary point: DFT relaxed it with its reacting coordinates held where PET-MAD's path was highest, and with springs on any other bond within the adsorbate that was about to part.", "top_above_the_reactants_eV": {"covered": {"r²SCAN+rVV10": 2.15, "optB88-vdW": 2.18, "RPBE": 2.12}}, "top_above_the_free_molecule_eV": {"covered": {"r²SCAN+rVV10": -0.42, "optB88-vdW": 0.21, "RPBE": 1.76, "signs": "differ"}}, "top_above_the_products_eV": {"covered": {"r²SCAN+rVV10": 6.99, "optB88-vdW": 6.42, "RPBE": 5.73}}, "reaction_energy_eV": {"covered": {"rev-vdW-DF2": -3.75, "r²SCAN+rVV10": -4.84, "optB88-vdW": -4.23, "RPBE": -3.61, "range": "1.23 eV, 30% of their mean size (1.09 eV without RPBE)", "signs": "agree"}, "clean": {"rev-vdW-DF2": 0.04, "r²SCAN+rVV10": 0.44, "optB88-vdW": -0.05, "RPBE": 0.15}}, "rates": {"about": "By transition-state theory, at kT/h over the highest in free energy of the top and the two sides, with no tunnelling, diffusion or count of equivalent paths. Where two fragments meet, a constant is per site, and is to be multiplied by both coverages. The adsorbate's atoms vibrate harmonically on a rigid slab, with imaginary modes and those under 50 cm⁻¹ raised to that, which understates the entropy of what is loosely bound. They leave out the layer's own vibrations and the entropy of its arrangements.", "°C": [200, 300, 400], "forward": {"rev-vdW-DF2_zero_point_change_to_the_top_eV": -0.01, "rev-vdW-DF2_prefactor_over_the_top_at_300_°C_per_s": "3.6e+12", "log10_rate_constant_per_s": {"rev-vdW-DF2": [-11.1, -7.0, -4.1], "r²SCAN+rVV10": [-10.3, -6.3, -3.5], "optB88-vdW": [-10.6, -6.6, -3.7], "RPBE": [-9.9, -6.0, -3.2], "range": [1.2, 1.0, 0.9], "range_without_RPBE": [0.8, 0.7, 0.6]}}, "backward": {"rev-vdW-DF2_zero_point_change_to_the_top_eV": -0.03, "rev-vdW-DF2_prefactor_over_the_top_at_300_°C_per_s": "2.4e+13", "log10_rate_constant_per_s": {"rev-vdW-DF2": [-50.1, -38.9, -31.1], "r²SCAN+rVV10": [-60.8, -47.8, -38.7], "optB88-vdW": [-54.7, -42.8, -34.4], "RPBE": [-47.4, -36.7, -29.2], "range": [13.4, 11.1, 9.5], "range_without_RPBE": [10.7, 8.9, 7.6]}}, "from_the_gas": {"about": "Of an ideal gas that is trapped at every collision, and then either leaves or takes this step, on 15 sites a nm². It assumes a free way to where the path begins, which may be a ready hole in the layer, so the real chance may be orders of magnitude lower.", "collisions_per_site_and_s_at_10_Pa": [7000.0, 6400.0, 5900.0], "log10_chance_per_collision_if_the_way_in_is_free": {"rev-vdW-DF2": [-9.2, -8.4, -7.8], "r²SCAN+rVV10": [-1.3, -1.9, -2.3], "optB88-vdW": [-7.9, -7.4, -6.9], "RPBE": [-24.5, -21.0, -18.6], "range": [23.2, 19.1, 16.3], "range_without_RPBE": [7.9, 6.5, 5.5]}}}, "in_rev-vdW-DF2": {"apart": {"RuO2*": "Ru to 3 Al; O to 2 Al", "RuO*": "Ru to 4 Al; O to 2 Al", "O*": "O to 2 Al and 2 Ru"}, "along_the_path": {"before": {"eV_against_the_top_on_the_structures_mesh": -2.21, "parting_Ru1–O2_Å": 1.94, "bonded": "Ru to 3 Al; O to 2 Al"}, "top": {"eV_against_the_top_on_the_structures_mesh": 0.0, "parting_Ru1–O2_Å": 3.64, "bonded": "Ru to 2 Al; O to 2 Al"}}, "at_the_top": {"bonds_to_the_slab_Å": {"Ru1–Al(s)": [2.48, 2.55], "O2–Al(s)": [1.74, 1.77]}, "own_bonds_Å": {"Ru1–O3": 1.66}, "bader_charge_e": -2.31, "bader_charges_e": {"Ru1": -0.23, "O2": -1.59, "O3": -0.5}, "work_function_eV": {"the_layer_alone": 6.69, "with_it": 6.38}, "moment_of_the_cell_μB": 1.42, "wavenumbers_cm-1": "20 77 132 151 179 223 566 638 948", "to_the_nearest_spectators_Å": ["O2–O(l) 2.47", "O2–O(l) 2.68", "O2–O(l) 3.00"], "structure_Å": "Ru1 0.00 0.00 2.04; O2 -3.15 1.10 0.60; O3 1.43 -0.54 2.69; Al(s) 0.87 1.21 0.06; Al(s) -0.65 -1.55 0.12; Al(s) -2.16 2.25 -0.31; Al(s) -3.47 -0.10 -0.62; O(l) -2.71 1.20 -1.83; O(l) -5.03 0.88 -1.30; O(l) -3.37 3.46 -1.25"}}, "notes": ["The clean face's top is no saddle."], "doubts": ["Some of these results are doubtful; see the notes after them."], "notes_on_the_results": {"doubts": ["RuO2*, with the layer, moves an atom of the slab by about 1.56 Å, so it doesn't simply lie on the face as that was cut.", "In rev-vdW-DF2 2 of 3 starts of RuO2* didn't stay as they were. The lowest of those moved an atom of the surface by 2.2 Å, 0.86 eV below the given state, which may be short-lived.", "RuO*, with the layer, moves an atom of the slab by about 1.31 Å, so it doesn't simply lie on the face as that was cut.", "O*, with the layer, moves an atom of the slab by about 1.42 Å, so it doesn't simply lie on the face as that was cut.", "In rev-vdW-DF2 1 of 2 starts of O* didn't stay as they were. The lowest of those moved an atom of the surface by 2.2 Å, 0.00 eV above the given state.", "The top, with the layer, moves an atom of the slab by about 1.6 Å, so it doesn't simply lie on the face as that was cut."]}, "run_times": ["a search for a fragment's layers with the learned potential PET-MAD (109 atoms): 3,048 s on 16 vCPUs (AMD EPYC).", "anneals by molecular dynamics, and relaxations with a learned potential, and not DFT (106 atoms): 99 s on one shared H100.", "relaxations with a learned potential, and not DFT (106 atoms): 2 s on one shared H100.", "rev-vdW-DF2 relaxation of a slab in our DFT code, 5 runs (106 atoms): 50 to 289 s each on 16 vCPUs (AMD EPYC, Intel Xeon).", "rev-vdW-DF2 single point on a slab in our DFT code, with a search for lower electronic states, 2 runs (106 atoms): 62 to 265 s each on 16 vCPUs (AMD EPYC, Intel Xeon).", "a search for a fragment's poses with the learned potential PET-MAD (87 atoms): 348 s on 16 vCPUs (AMD EPYC).", "a search for a step's saddles with the learned potential PET-MAD, 2 runs (87 to 109 atoms): 668 to 1,628 s each on 16 vCPUs (AMD EPYC, Intel Xeon).", "a search for a fragment's poses among spectators with the learned potential PET-MAD (109 atoms): 688 s on 16 vCPUs (Intel Xeon).", "rev-vdW-DF2 search for a saddle and its ends in our DFT code, with the learned potential PET-MAD choosing the steps (109 atoms): 1,012 s on 16 vCPUs (Intel Xeon).", "r²SCAN+rVV10 single point on a slab in our DFT code, with a search for lower electronic states (106 atoms): 94 s on 16 vCPUs (AMD EPYC).", "optB88-vdW single point on a slab in our DFT code, with a search for lower electronic states (106 atoms): 42 s on 16 vCPUs (AMD EPYC).", "RPBE single point on a slab in our DFT code, with a search for lower electronic states (106 atoms): 39 s on 16 vCPUs (AMD EPYC).", "rev-vdW-DF2 single point on a slab in our DFT code, with a search for lower electronic states (109 atoms): 357 s on 32 vCPUs (AMD EPYC).", "r²SCAN+rVV10 single point on a slab in our DFT code, with a search for lower electronic states (109 atoms): 1,132 s on 32 vCPUs (Intel Xeon).", "optB88-vdW single point on a slab in our DFT code, with a search for lower electronic states (109 atoms): 224 s on 32 vCPUs (AMD EPYC).", "RPBE single point on a slab in our DFT code, with a search for lower electronic states (109 atoms): 297 s on 32 vCPUs (Intel Xeon).", "rev-vdW-DF2 force constants of an adsorbate by finite differences in our DFT code (109 atoms): 925 s on 16 vCPUs (Intel Xeon)."]}